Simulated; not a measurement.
{"formula": "BaAlBi2", "space_group": "Cmcm", "property": "optical response and colour of a metal", "method": {"name": "r²SCAN+rVV10", "program": "dft", "known_error": "In our tests on 21 metals, its reflectance near 633 nm missed the measured one by 4 percentage points in the median, but by 19 to 28 in copper, TiN and AuAl₂, and in an earlier test by 38 in VN."}, "notes": ["The spectrum is that of independent particles, without local fields or spin–orbit coupling. The free electrons' damping isn't calculated, but taken as 0.1 eV. The transitions between bands are smeared by 0.1 eV, and their lifetimes, which would smooth peaks and dips, are left out.", "A reflectance is a flat surface's at normal incidence, and the colour is that of its mirror reflection in daylight. They and ε are means over polarisations. The film is free-standing and has that mean ε, and the sunlight is AM1.5G. The sphere is far smaller than the wavelength, and a value for a range is a mean over photon energy.", "The lowest plasmon is taken as the first energy at which ε₁ rises through zero with an ε₂ under 2, or under 5 if that zero is sharp. The strongest peak of energy loss can lie far higher. Over 8 eV ε₁ often grazes zero, so the plasmon can be many eV wide, and another zero could have counted. Its energy hasn't been tested against measurement."], "values": {"unscreened_plasma_energy_of_free_electrons_eV": 4.2, "least_unscreened_plasma_energy_over_polarisations_eV": 1.51, "polarisation_of_plasmon_and_onset": "along c", "lowest_plasmon_eV": 10.58, "interband_onset_eV": null, "reflectance_percent": {"450 nm": 50, "550 nm": 49, "633 nm": 48, "650 nm": 48}, "permittivity_at_633_nm": {"ε1": 8.3, "ε2": 17}, "interband_ε2": {"0.5 eV": 13, "0.75 eV": 12, "1 eV": 15, "1.25 eV": 13, "1.5 eV": 10, "2 eV": 17, "3 eV": 15, "5 eV": 6.8}, "colour_CIELAB": {"L*": 75, "a*": 0, "b*": -1, "C*": 1}, "sunlight_absorbed_by_an_opaque_piece_percent": 49, "daylight_through_a_10_nm_film_percent": 25, "width_of_hyperbolic_range_eV": 0.44, "absorption_of_a_small_sphere_in_water_um2_per_um3": {"400 to 700 nm": 13, "700 to 1350 nm": 6.3}, "mean_interband_ε2_from_800_to_2500_nm": 13}, "structure": {"cell": {"a": 5.25, "b": 18.017, "c": 5.668}, "sites": [["Ba", "4c", 0, 0.1004, 0.25], ["Al", "4c", 0, 0.306, 0.25], ["Bi", "4c", 0, 0.4601, 0.25], ["Bi", "4c", 0, 0.7427, 0.25]], "relaxed_in": "r²SCAN+rVV10", "starting_structure": "a calculated one from the Alexandria database"}, "ground_state": {"method": "r²SCAN+rVV10", "program": "dft", "energy_above_hull_meV_per_atom": 78, "magnetic_order": "none"}, "notes_on_the_results": {"notes": ["The free electrons' plasma energy is 4.20 eV (4.1 along a, 1.5 along b and 5.8 along c). The plasmon is given for light polarised along c, where the crystal conducts best. That polarisation's ε₁ first rises through zero at 1.53 eV, but with an ε₂ of 15 that is too damped to count as a plasmon. The lowest zero that is sharp, or has little loss, is the plasmon at 10.58 eV.", "Up to 8 eV, the mean ε₂ of the transitions between bands has local peaks of 16 at 1.1 eV and 18 at 2.2 eV. For light polarised along c, the ε₂ of the transitions between bands is already over 1 at 0.3 eV, the lowest energy that is looked at, so no onset is given. A clear window, in which it stays under 1 just above the plasmon, is looked for only where the plasmon lies under 5 eV.", "At 633 nm, by axis, ε is 8.1 + 13i along a, 18 + 20i along b and −1.5 + 18i along c. Depending on the polarisation, it reflects 41% along a, 49% along b and 54% along c, a contrast of 13 points.", "Between 0.5 and 5 eV, a small sphere of it in water absorbs with its most prominent peak at 1.45 eV, where its cross-section for each volume is 9.2 μm² per μm³ and ε is −0.08 + 9.0i for the polarisation that absorbs most. By 5 eV that cross-section has risen further, to 80. The sphere's plasmon needs ε₁ near −3.5 and a small ε₂.", "From 0.45 eV to 0.89 eV the crystal is hyperbolic: ε₁ is negative for one polarisation and positive for another, and in both larger in size than ε₂. The loss matters least at 0.72 eV, where ε is −17 + 21i along a, 15 + 8.4i along b and −44 + 20i along c. Its lower end is set by the positive ε₁, and just beyond it ε is 10 + 10i along b. Its upper end is set by the negative ε₁, and just beyond it ε is −20 + 21i along c.", "The remaining notes are on the crystal's structure and ground state.", "Spin–orbit coupling takes the ground state's density of states at the Fermi level from 0.31 to 0.39 per eV per atom."]}, "run_times": {"this_property": ["r²SCAN+rVV10 single point with independent-particle optics (8 atoms, 216 k-points, 108-point k-mesh for the optics, 127 bands, k·p interpolation between the k-points): 93 s on 4 vCPUs (AMD EPYC)."]}}